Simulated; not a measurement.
{"formula": "WAl", "space_group": "P4/nmm", "property": "orbital make-up of the electronic states", "method": {"name": "r²SCAN, with Löwdin's projections of the states", "program": "our DFT code", "known_error": "In our tests on 61 crystals, our DFT code and VASP agreed within 0.05 eV on a centre and 1 point on a share nine times in ten, but another choice of orbitals often changes a share by 10 to 60% of itself, and typically moves a centre by 0.1 eV, or by 0.3 for an early metal's d and 0.7 for a metal's p."}, "notes": ["Our DFT code projects the states on free atoms' orbitals, made orthogonal by Löwdin's method, and our own script averages over energy, so counts and shares are approximate.", "A shell's centre is the mean energy of the middle 80% of its filled states, over all its element's atoms, and its marks are the means around their 10% and 90% points. Its count includes its share of the bonds, so a formally empty shell has one too.", "Energies are from the Fermi level, and states are counted down to −17 eV. A shell may have gaps between its marks, so its centre is a mean and needn't be a level. Weight in a distant band can pull a mark far out, and the centre too.", "Densities of states are of both spins, and are converged to about 5%, except beside narrow peaks and in dips. Those at the Fermi level are averaged over about 0.1 eV, so beside a steep edge they take in its tail.", "The rest of the states lies in shells that aren't named, such as most elements' outer s, or in no orbital, as between the atoms. Most metals' empty p shells aren't projected on, so their neighbours' counts and shares take in part of that weight.", "These states are calculated without spin–orbit coupling, which would split W 5d."], "structure": {"origin_choice": 2, "cell": {"a": 3.245, "c": 5.826}, "sites": [["W", "2c", 0.25, 0.25, 0.1173], ["Al", "2c", 0.25, 0.25, 0.6241]], "relaxed_in": "r²SCAN", "starting_structure": "a calculated one, made by putting other elements into a structure from the Materials Project or the Crystallography Open Database and relaxing it with the learned potential PET-OMat"}, "values": {"filled_shells": {"W 5d": {"electrons_per_atom": 5.1, "centre_eV": -2.41, "lower_mark_eV": -5.0, "upper_mark_eV": -0.5}, "Al 3p": {"electrons_per_atom": 2.2, "centre_eV": -3.66, "lower_mark_eV": -7.7, "upper_mark_eV": -0.7}}, "states_at_the_fermi_level_per_eV_per_atom": 0.4, "mean_states_per_eV_per_atom_in_ranges_from_the_fermi_level": {"−1.5 to 0 eV": 0.73, "−0.3 to 0 eV": 0.57, "0 to 0.3 eV": 0.31, "0 to 1.5 eV": 0.28}, "shares_at_the_fermi_level_percent": {"W 5d": 72, "Al 3p": 18, "the rest": 10}, "states_at_the_fermi_level_per_eV_per_atom_of_its_element": {"W 5d": 0.57, "Al 3p": 0.14}}, "ground_state": {"method": "r²SCAN", "program": "our DFT code", "energy_above_hull_meV_per_atom": 27, "magnetic_order": "none"}, "notes_on_the_results": {"notes": ["Within 1.5 eV of the Fermi level the density of states, per eV and atom and averaged over about 0.1 eV, is highest (1.24) at the lower end of that range. Within 1.5 eV of the Fermi level it is lowest (0.23) at +0.55 eV."]}, "run_times": {"this_property": ["Our DFT code, r²SCAN single point with density of states (4 atoms, 726 k-points, 4,400-point k-mesh for the density of states): 13 s on 4 vCPUs (AMD EPYC)."]}}